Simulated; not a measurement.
{"formula": "MgCd3Te4", "space_group": "P-43m", "property": "relaxed structure and formation energy", "method": {"name": "r²SCAN+rVV10", "program": "dft", "known_error": "On compounds with a large volume per atom in our tests, it missed measured formation enthalpies by 0.06 eV per atom and volumes by 1.7% on average. Its competing phases and elements may have used one too. Put on one zero, their energies agreed within 0.13 meV per atom in nine of ten, but about one magnetic run in fifty ended in another state."}, "notes": ["A learned potential took the relaxation's first steps, and DFT finished it. No distortion of lower symmetry was looked for, except any that an order of spins or orbitals brings, so the crystal may be unstable against one.", "The values with spin–orbit coupling rest on a further run, with no atom moved. All the others leave it out.", "The hull is built from a list of measured and predicted phases of these elements, in the same method. Most of those were relaxed by a learned potential and then loosely by DFT, which in a few left the potential's cell as it was.", "The formation energy is relative to hcp Mg, hcp Cd and trigonal Te.", "The gap in r²SCAN+rVV10 is typically 20 to 30% too narrow, by our tests.", "With spin–orbit coupling a gap in r²SCAN+rVV10 is usually too narrow, so it needn't be nearer the real one than the gap without."], "structure": {"cell": {"a": 6.496}, "sites": [["Mg", "1a", 0, 0, 0], ["Cd", "3c", 0, 0.5, 0.5], ["Te", "4e", 0.2472, 0.2472, 0.2472]], "relaxed_in": "r²SCAN+rVV10", "before_relaxation": {"source": "an ordered model of a disordered alloy, made by putting other elements into a structure from the Materials Project or the Crystallography Open Database and relaxing it with the learned potential PET-OMat", "space_group": "P-43m", "cell": {"a": 6.599}, "sites": [["Mg", "1a", 0, 0, 0], ["Cd", "3c", 0, 0.5, 0.5], ["Te", "4e", 0.2469, 0.2469, 0.2469]]}}, "values": {"formation_energy_eV_per_atom": -0.643, "energy_above_hull_meV_per_atom": 2, "cohesive_energy_eV_per_atom": 2.62, "band_gap_eV": 1.63, "gap_is_direct": true, "least_direct_gap_eV": 1.63, "density_g_per_cm3": 5.28, "volume_Å3_per_atom": 34.27, "magnetic_order": "none", "formation_energy_with_spin_orbit_eV_per_atom": -0.634, "band_gap_with_spin_orbit_eV": 1.37, "least_direct_gap_with_spin_orbit_eV": 1.37, "dimensions_of_bonding": 3, "is_polar": false, "nearest_neighbours_Å": {"Mg–Te": 2.78, "Cd–Te": 2.82}, "neighbours": {"Mg": "4 Te at 2.78 Å [MgTe₄ tetrahedron]", "Cd": "4 Te at 2.82 Å [CdTe₄ tetrahedron]", "Te": "1 Mg at 2.78 Å and 3 Cd at 2.82 Å"}, "lowest_mixture_of_other_formulas": [{"formula": "CdTe", "space_group": "F-43m", "share_of_atoms": 0.75, "formation_energy_eV_per_atom": -0.517, "structure_is_from": "the Materials Project"}, {"formula": "MgTe", "space_group": "P6_3mc", "share_of_atoms": 0.25, "formation_energy_eV_per_atom": -1.029, "structure_is_from": "the Materials Project"}], "energy_above_that_mixture_meV_per_atom": 2}, "notes_on_the_results": {"notes": ["Through its 4 Te, Mg shares corners with 12 Cd. Through its 4 Te, Cd shares corners with 4 Mg and 8 Cd (Cd–Te–Cd 109°).", "Another structure of this formula, one from Alexandria in space group I-42m, is level with the crystal, and has nearly the same volume.", "No moments survive from a start with parallel spins.", "The band gap is direct, at Γ."]}, "run_times": {"relaxation_and_ground_state": ["The learned potential PET-MAD, first guess at the structure, which DFT may not use (8 atoms): 11 s on 4 vCPUs (AMD EPYC).", "r²SCAN+rVV10 single point, 3 runs (8 atoms): from 5 s (3×3×3 k-mesh) to 9 s (32 k-points, spin-polarised) on 4 vCPUs (AMD EPYC), summing to 22 s.", "r²SCAN+rVV10 relaxation (8 atoms, 32 k-points, 4 steps): 8 s on 4 vCPUs (AMD EPYC).", "r²SCAN+rVV10 single point with band energies, 2 runs (8 atoms, 32 k-points): 7 s (bands at 8 k-points) and 9 s (bands at 19 k-points) on 4 vCPUs (AMD EPYC).", "r²SCAN+rVV10+SOC single point with band energies (8 atoms, 3×3×3 k-mesh, bands at 7 k-points): 15 s on 4 vCPUs (AMD EPYC).", "r²SCAN+rVV10+SOC single point with band energies (8 atoms, 3×3×3 k-mesh, with a search for the band edges over many further k-points): 7 s on 16 vCPUs (AMD EPYC).", "Together these used 6.7 vCPU-minutes."]}}